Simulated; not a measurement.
{"formula": "Cu2GeTe2", "space_group": "C2/c", "property": "optical response and colour of a metal", "method": {"name": "r²SCAN+rVV10", "program": "dft", "known_error": "In our tests on 21 metals, its reflectance near 633 nm missed the measured one by 4 percentage points in the median, but by 19 to 28 in copper, TiN and AuAl₂, and in an earlier test by 38 in VN."}, "notes": ["The spectrum is that of independent particles, without local fields or spin–orbit coupling. The free electrons' damping isn't calculated, but taken as 0.1 eV. The transitions between bands are smeared by 0.1 eV, and their lifetimes, which would smooth peaks and dips, are left out.", "A reflectance is a flat surface's at normal incidence, and the colour is that of its mirror reflection in daylight. They and ε are means over polarisations. The film is free-standing and has that mean ε, and the sunlight is AM1.5G. The sphere is far smaller than the wavelength, and a value for a range is a mean over photon energy.", "r²SCAN+rVV10 puts the filled d bands of Cu too high, so any transitions from them begin too low, in a true metal by some tenths of an eV. Local fields would change ε most for light polarised perpendicular to its layers.", "The remaining notes are on the crystal's structure and ground state.", "r²SCAN+rVV10 puts Cu's and Ag's filled d levels too high, so such a compound's gap is typically 0.6 to 1.1 eV too narrow, and can close."], "caution": "Some of these results are doubtful; see the notes after them.", "values": {"unscreened_plasma_energy_of_free_electrons_eV": null, "polarisation_of_plasmon_and_onset": "none, as they are those of the mean ε", "lowest_plasmon_eV": null, "interband_onset_eV": 0.58, "reflectance_percent": {"450 nm": 49, "550 nm": 52, "633 nm": 54, "650 nm": 53}, "permittivity_at_633_nm": {"ε1": 9.0, "ε2": 18}, "interband_ε2": {"0.5 eV": 0.1, "0.75 eV": 10, "1 eV": 22, "1.25 eV": 28, "1.5 eV": 28, "2 eV": 18, "3 eV": 15, "5 eV": 9.2}, "colour_CIELAB": {"L*": 77, "a*": 1, "b*": 3, "C*": 4}, "sunlight_absorbed_by_an_opaque_piece_percent": 48, "daylight_through_a_10_nm_film_percent": 25, "width_of_hyperbolic_range_eV": 0.0, "absorption_of_a_small_sphere_in_water_um2_per_um3": {"400 to 700 nm": 13, "700 to 1350 nm": 2.0}, "mean_interband_ε2_from_800_to_2500_nm": 19}, "structure": {"cell": {"a": 8.145, "b": 12.682, "c": 5.893, "beta": 128.71}, "sites": [["Cu", "8f", 0.1797, 0.0223, 0.0855], ["Ge", "4e", 0, 0.4043, 0.25], ["Te", "4e", 0, 0.1389, 0.25], ["Te", "4e", 0, 0.6314, 0.25]], "relaxed_in": "r²SCAN+rVV10", "starting_structure": "a calculated one from the Alexandria database"}, "ground_state": {"method": "r²SCAN+rVV10", "program": "dft", "energy_above_hull_meV_per_atom": 133, "magnetic_order": "none"}, "notes_on_the_results": {"notes": ["In this method it is a semimetal, whose few free carriers depend on how the Fermi level is smeared. Their plasma energy comes out about 0.2 eV (0.3 at 27° from a, 0.2 at 11° from c and 0.2 along b), which is too rough to count as a value, and the plasmon gets none either.", "Up to 8 eV, the mean ε₂ of the transitions between bands has a local peak of 31 at 1.4 eV. It first reaches 1 at 0.58 eV.", "At 633 nm, by axis, ε is −7.3 + 19i at 5° from c, 8.6 + 23i nearly perpendicular to the bc plane and 26 + 11i along b. Depending on the polarisation, the reflectance runs from 47 to 61%, a contrast of 14 points.", "The absorption of a small sphere of it in water has no strong, clear peak between 0.5 and 5 eV, but rises to 55 μm² per μm³ by 5 eV. The sphere's plasmon needs ε₁ near −3.5 and a small ε₂.", "From 1.36 eV to 4.93 eV, ε₁ is negative for one polarisation and positive for another. But to count as hyperbolic it has to be larger in size than ε₂ in both, and no such range is 0.05 eV wide. Within that stretch it comes nearest at 1.64 eV, where ε is −15 + 29i at 6° from c and 21 + 5.7i along b."]}, "run_times": {"this_property": ["r²SCAN+rVV10 single point with independent-particle optics (10 atoms, 288 k-points, 144-point k-mesh for the optics, 151 bands, k·p interpolation between the k-points): 76 s on 16 vCPUs (Intel Xeon)."]}}